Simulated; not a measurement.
{"formula": "TiNi2Pt8", "space_group": "C2/m", "property": "electric field gradients and quadrupole couplings", "method": {"name": "r²SCAN", "program": "our DFT code", "known_error": "These runs use our DFT code's usual PAW data, as the ground state did."}, "notes": ["The gradients are for atoms at rest. Vzz is the tensor's principal value of largest size. A coupling is the size of eQVzz/h, for the isotope's tabulated quadrupole moment Q (Stone, IAEA, INDC(NDS)-0833, 2021). A site's number counts its element's sites in the structure's order.", "Spin–orbit coupling is left out, which can move the gradients at and beside Pt. In our tests it moved some heavy elements' by next to nothing, and Bi's in Bi₂Se₃ by over half.", "The gradients are those of the magnetic state, whose order, uneven filling of the orbitals or slight distortion can give a site a gradient or an asymmetry that the structure's symmetry forbids. Where it makes a site's atoms differ, the largest is given. An NQR line leaves out the hyperfine field of that order, which would split it.", "The remaining notes are on the crystal's structure and ground state.", "r²SCAN can give a metal moments that are too large, or that the real one lacks, and can choose the wrong order."], "caution": "Some of these results are doubtful; see the notes after them.", "values": {"sites": {"Ti": {"Vzz_1e21_V_per_m2": 0.87, "asymmetry": 0.96, "isotope": "49Ti", "quadrupole_coupling_size_MHz": 5.18, "highest_NQR_line_MHz": 1.0}, "Ni": {"Vzz_1e21_V_per_m2": -4.23, "asymmetry": 0.5, "isotope": "61Ni", "quadrupole_coupling_size_MHz": 16.6, "highest_NQR_line_MHz": 8.63}, "Pt1": {"Vzz_1e21_V_per_m2": 3.99, "asymmetry": 0.19, "Vzz_axis": "at 48° to its shortest bond (to Ni)"}, "Pt2": {"Vzz_1e21_V_per_m2": 3.43, "asymmetry": 0.3, "Vzz_axis": "at 56° to its shortest bond (to Ni)"}, "Pt3": {"Vzz_1e21_V_per_m2": -7.72, "asymmetry": 0.52, "Vzz_axis": "at 41° to its shortest bond (to Ni)"}, "Pt4": {"Vzz_1e21_V_per_m2": -4.55, "asymmetry": 0.4, "Vzz_axis": "at 50° to its shortest bond (to Ni)"}}}, "structure": {"cell": {"a": 13.863, "b": 3.904, "c": 6.154, "beta": 106.48}, "sites": [["Ti", "2a", 0, 0, 0], ["Ni", "4i", 0.2764, 0, 0.3662], ["Pt", "4i", 0.0985, 0, 0.4496], ["Pt", "4i", 0.1818, 0, 0.9192], ["Pt", "4i", 0.3628, 0, 0.8126], ["Pt", "4i", 0.4528, 0, 0.2735]], "relaxed_in": "r²SCAN", "starting_structure": "a calculated one from the Alexandria database"}, "ground_state": {"method": "r²SCAN", "program": "our DFT code", "energy_above_hull_meV_per_atom": 49, "magnetic_order": "ferromagnetic"}, "notes_on_the_results": {"notes": ["By Löwdin's projections in our DFT code, Pt1's d orbitals hold 9.00 electrons, and dxy + dx²−y² − (dxz + dyz)/2 − dz² is −0.04, with z along the axis of Vzz; Pt3's d orbitals hold 8.97 electrons, and dxy + dx²−y² − (dxz + dyz)/2 − dz² is +0.04, with z along the axis of Vzz; Pt4's d orbitals hold 8.97 electrons, and dxy + dx²−y² − (dxz + dyz)/2 − dz² is +0.03, with z along the axis of Vzz. These counts move charge from anions to cations, so they compare only between sites with like neighbours, and to about 0.03 electron. A positive imbalance makes Vzz more positive, but uneven p orbitals, which aren't counted, often outweigh it.", "The gradient at Pt1, Pt2, Pt3 and Pt4 is what is left of large parts that cancel.", "The gradient at Ni is less sure than the known error says. In our repeats of gradients over 0.3 × 10²¹ V/m² that passed our other checks, our DFT code's and VASP's sizes differed by over a quarter at 17 of 48 sites of Ni, against 4% of the sites of most other elements.", "At Ti and Ni, a coarser mesh of k-points may change the gradient by up to a quarter, or by 0.04 × 10²¹ V/m² where it is small.", "We haven't compared a gradient at Pt1, Pt2, Pt3 and Pt4 with measurement, so the known error doesn't cover it.", "Where the asymmetry is near 1, Vzz's sign and axis say little."]}, "run_times": {"this_property": ["Our DFT code, r²SCAN single point with electric field gradients (11 atoms, 1,280 k-points, spin-polarised): 3.2 min on 16 vCPUs (Intel Xeon).", "Our DFT code, r²SCAN single point with electric field gradients on a coarser k-mesh as a check (11 atoms, 600 k-points, spin-polarised): 2.2 min on 16 vCPUs (Intel Xeon).", "Our DFT code, r²SCAN single point (11 atoms, 640 k-points, spin-polarised): 87 s on 16 vCPUs (AMD EPYC).", "Together these used 1.8 vCPU-hours."]}}